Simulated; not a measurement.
{"formula": "Nb", "space_group": "Im-3m", "property": "relaxed structure and ground state", "method": {"name": "BEEF-vdW", "program": "VASP 6.6.1", "in_general": "The crystal is relaxed with density functional theory in VASP, a plane-wave PAW code, using BEEF-vdW, a nonlocal van der Waals functional that was trained on molecules, solids and surfaces, with spin. DFT starts from a learned potential's guess (PET-MAD or PET-OMat) where that lies near the starting structure, and from the starting structure too where the guess goes far. A few collinear magnetic orders are tried wherever a moment survives, and the relaxation keeps the starting symmetry unless such an order lowers it. All this is at 0 K, for perfectly ordered crystals, without zero-point energy, spin–orbit coupling or a Hubbard U. VASP gives the energies, forces and stresses, and our own optimiser moves the atoms and the cell, with the stress corrected for the finite cutoff."}, "values": {"volume_Å3_per_atom": 18.23, "density_g_per_cm3": 8.46, "formation_energy_eV_per_atom": 0.0, "band_gap_eV": 0.0, "magnetic_order": "none"}, "structure": {"cell": {"a": 3.316}, "sites": [["Nb", "2a", 0, 0, 0]], "relaxed_in": "BEEF-vdW", "starting_structure": "a measured one from the Crystallography Open Database", "before_relaxation": {"space_group": "Im-3m", "cell": {"a": 3.306}, "sites": [["Nb", "2a", 0, 0, 0]]}}, "measured": ["Measured at an unlisted temperature: a = 3.300 Å (Wyckoff, Crystal Structures, volume 1, 1963; COD 9008546). The relaxed volume is 1.5% larger.", "The calculation began from the structure of COD 1539041 (Roberge, Journal of the Less-Common Metals 40, 161, 1975)."], "notes_on_the_results": {"notes": ["Relaxed Nb: space group Im-3m, 1 atom in the primitive cell, 18.23 Å³ per atom, 8.46 g/cm³", "Neighbours: Nb has 14 Nb (8 at 2.87 and 6 at 3.32 Å).", "Formation energy: 0.000 eV per atom, from bcc Nb (space group Im-3m).", "Magnetism: no moments. No lower state came from starting with parallel or opposed spins.", "Band gap (BEEF-vdW): none, so it is a metal. The density of states at the Fermi level, averaged over about 0.1 eV, is 1.57 per eV per atom."]}, "run_times": {"this_calculation": ["VASP, BEEF-vdW single point, 6 runs (light settings): from 10 s (1 atom, 13×13×13 k-mesh) to 28 s (2 atoms, 1,024 k-points, spin-polarised) on 16 vCPUs, summing to 99 s.", "The learned potential PET-OMat, finite-difference Hessian to precondition DFT's relaxation, 2 runs (1 atom): 9 to 11 s each on 4 vCPUs (AMD EPYC).", "VASP, BEEF-vdW relaxation, 2 runs (1 atom, 3 steps): 35 s (14×14×14 k-mesh) and 48 s (19×19×19 k-mesh) on 16 vCPUs.", "VASP, BEEF-vdW single point with band energies (1 atom, 14×14×14 k-mesh, bands at 198 k-points): 23 s on 16 vCPUs (AMD EPYC).", "Together these used 56 vCPU-minutes."]}}